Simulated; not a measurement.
{"formula": "Tl2CeP2S7", "space_group": "P2_1/c", "property": "relaxed structure and ground state", "method": {"name": "optB86b-vdW", "program": "VASP 6.6.1", "in_general": "The crystal is relaxed with density functional theory in VASP, a plane-wave PAW code, using optB86b-vdW, a nonlocal van der Waals functional, with spin. DFT starts from a learned potential's guess (PET-MAD or PET-OMat) where that lies near the starting structure, and from the starting structure too where the guess goes far. A few collinear magnetic orders are tried wherever a moment survives, and the relaxation keeps the starting symmetry unless such an order lowers it. All this is at 0 K, for perfectly ordered crystals, without zero-point energy, spin–orbit coupling or a Hubbard U. VASP gives the energies, forces and stresses, and our own optimiser moves the atoms and the cell, with the stress corrected for the finite cutoff.", "caveats": ["Spin–orbit coupling, which is left out, may narrow or close this gap. In our tests on 202 insulators with thallium, pooled over methods from PBE and r²SCAN to hybrids and G₀W₀, it took 0.15 eV off the gap in the median, and up to 1.0.", "A partly filled f shell can have several states, which VASP didn't search, so this one may not be the lowest. We haven't tested this functional against measurements on such crystals."]}, "notes": ["Ce's 4f electrons are in the valence. Functionals often place such levels poorly, and we haven't tested optB86b-vdW on them.", "A partly filled f shell can have several states, which VASP didn't search, so this one may not be the lowest. We haven't tested this functional against measurements on such crystals."], "caution": "Some of these results are doubtful; see the notes after them.", "structure": {"cell": {"a": 9.213, "b": 6.715, "c": 20.412, "beta": 107.9}, "sites": [["Tl", "4e", 0.1776, 0.0108, 0.3134], ["Tl", "4e", 0.2462, 0.5154, 0.4912], ["Ce", "4e", 0.3376, 0.027, 0.6512], ["P", "4e", 0.0345, 0.008, 0.4528], ["P", "4e", 0.4318, 0.5115, 0.3341], ["S", "4e", 0.0495, 0.2449, 0.6017], ["S", "4e", 0.0743, 0.7505, 0.1005], ["S", "4e", 0.2167, 0.0018, 0.7655], ["S", "4e", 0.2647, 0.0246, 0.4896], ["S", "4e", 0.4106, 0.0628, 0.2185], ["S", "4e", 0.4493, 0.7474, 0.4], ["S", "4e", 0.4776, 0.2402, 0.8943]], "relaxed_in": "optB86b-vdW", "starting_structure": "a measured one from the Crystallography Open Database", "before_relaxation": {"space_group": "P2_1/c", "cell": {"a": 9.27, "b": 6.675, "c": 20.486, "beta": 108.41}, "sites": [["Tl", "4e", 0.1752, 0.008, 0.313], ["Tl", "4e", 0.2458, 0.5123, 0.4899], ["Ce", "4e", 0.3383, 0.0226, 0.6518], ["P", "4e", 0.0329, 0.0063, 0.4533], ["P", "4e", 0.4324, 0.5118, 0.3349], ["S", "4e", 0.0519, 0.2447, 0.6005], ["S", "4e", 0.0733, 0.7485, 0.0998], ["S", "4e", 0.2194, 0.0004, 0.7659], ["S", "4e", 0.2609, 0.0204, 0.4885], ["S", "4e", 0.4106, 0.0529, 0.2159], ["S", "4e", 0.4497, 0.7477, 0.3991], ["S", "4e", 0.4736, 0.238, 0.8943]]}}, "values": {"volume_Å3_per_atom": 25.04, "density_g_per_cm3": 4.62, "formation_energy_eV_per_atom": -0.771, "band_gap_eV": 0.14, "least_direct_gap_eV": 0.17, "magnetic_order": "ferromagnetic", "net_spin_moment_μB_per_formula_unit": 1.0, "largest_atomic_spin_moment_μB": 0.95}, "measured": ["Measured at 175 K: a = 9.270 Å, b = 6.675 Å, c = 20.486 Å and β = 108.41° (McGuire et al., Chemistry of Materials, 2005; COD 4000520). The relaxed volume is 0.1% smaller. In the measured cell, the relaxed fractional coordinates put every atom within 0.09 Å of its measured place."], "notes_on_the_results": {"notes": ["Relaxed Tl₂CeP₂S₇: space group P2_1/c, 48 atoms in the primitive cell, 25.04 Å³ per atom, 4.62 g/cm³", "Neighbours: Tl1 has 9 S at 3.13 to 3.68 Å. Tl2 has 10 S at 3.23 to 3.77 Å [2 more S at 4.45 to 4.53 Å]. Ce has 8 S at 2.88 to 3.16 Å. P1 has 3 S (1 at 2.02, 1 at 2.04 and 1 at 2.05 Å) and 1 P at 2.21 Å. P2 has 4 S (2 at 2.05, 1 at 2.06 and 1 at 2.08 Å). S1, S2, S3, S4 and S6 have 1 P at 2.02 to 2.05 Å, 1 Ce at 2.88 to 3.16 Å and 3 Tl at 3.13 to 3.77 Å. S5 has 1 P at 2.08 Å, 2 Ce at 3.01 and 3.06 Å and 1 Tl at 3.32 Å. S7 has 1 P at 2.06 Å, 1 Ce at 2.91 Å and 3 Tl (1 at 3.22, 1 at 3.25 and 1 at 3.74 Å). The shortest Ce–P distance is 3.44 Å and Tl–P 3.48 Å.", "Formation energy: −0.771 eV per atom, from hcp Tl (space group P6_3/mmc), fcc Ce (space group Fm-3m), black P (space group Cmce; measured enthalpies usually start from red P or else from white P, which lies higher) and orthorhombic S₈ (space group Fddd).", "Magnetism: undecided, since a doubled cell would be over our limit of 80 atoms, and so no order that alternates from cell to cell was tried. The results here are for the lowest order that was found without doubling the cell, which is ferromagnetic, with a net moment of 1.00 μB per formula unit (μ₀M = 0.039 T). There too, the lowest states are too close to rank with confidence. The moments within atomic spheres, whose radii are about 0.4 of each atom's shortest bond and so grow with it, are Ce 0.95 μB.", "This is the lowest state found from five collinear starts. On the structure relaxed from parallel spins, rougher runs with fewer k-points give the states these energies in meV per Ce, by the share of Ce–Ce pairs that are opposed: parallel, 0; none at 5.39 Å and all at 7.30 Å, +0.2; all at 5.39 Å and all at 7.30 Å, +0.8; all at 5.39 Å and none at 7.30 Å, +1.0. With each relaxed and with the full k-points, the best other state lies 0.2 meV per Ce higher. The list leaves out the state without moments, which lies at +247.", "Band gap (optB86b-vdW): 0.14 eV, indirect, from a point near k = (0.02, 0.35, −0.09) to the zone-boundary point k = (0.5, 0, 0). Both edges belong to the majority spin. The least direct gap within one spin is 0.17 eV, at the zone-boundary point k = (0.5, 0, 0). Spin–orbit coupling, which is left out, may narrow or close this gap. In our tests on 202 insulators with thallium, pooled over methods from PBE and r²SCAN to hybrids and G₀W₀, it took 0.15 eV off the gap in the median, and up to 1.0. Here k is in the reciprocal axes of the conventional cell."]}, "run_times": {"this_calculation": ["The learned potential PET-MAD, first guess at the structure, which DFT may not use (48 atoms): 18 s on 4 vCPUs (AMD EPYC).", "VASP, optB86b-vdW single point, 7 runs (48 atoms): from 4.7 min (8 k-points, light settings) to 50 min (32 k-points, spin-polarised) on 32 vCPUs, summing to 2.1 h.", "The learned potential PET-OMat, finite-difference Hessian to precondition DFT's relaxation, 3 runs (48 atoms): 15 to 18 s each on 4 vCPUs (AMD EPYC), summing to 50 s.", "VASP, optB86b-vdW relaxation, 3 runs (48 atoms, spin-polarised): from 74 min (24 k-points, 3 steps) to 1.9 h (8 k-points, 5 steps) on 32 vCPUs, summing to 4.9 h.", "VASP, optB86b-vdW single point with band energies (48 atoms, 24 k-points, bands at 77 k-points, spin-polarised): 1.7 h on 32 vCPUs (AMD EPYC).", "Together these used 277 vCPU-hours."]}}